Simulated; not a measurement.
{"formula": "Al7BN8", "space_group": "Cm", "property": "a dopant's or impurity's charge states, levels and formation energy", "of": {"defect": "Co on Al's site", "site": ["Al", "4b", 0.3422, 0.2447, 0.1726]}, "series": ["Guests on Al's site in Al7BN8 (Cm)", "Co on Al's site in different crystals"], "results": {"r²SCAN": {"method": {"name": "r²SCAN supercell at one k-point, searched from several starting structures in PBEsol, corrected for its size, and set against HSE06's band edges, with the energies of the states that are stable or nearly so from a larger supercell of 240 atoms", "program": "VASP 6.6.1 for the supercells and the alignment of the band edges, and our DFT code for the host's permittivities, gap in HSE06 and competing phases, with our own scripts for the search, the relaxations and the size correction", "known_error": "As it's run here, against 45 measured levels of 3d metals on a site (19 in Si or Ge), this method was 0.21 eV off on average, or 17% of the gap (101% at worst), and mostly too high, where guessing mid-gap is 24% off. Any that it didn't find in the gap (8) count as at its edge. That missed our pass mark, since it often mistook the change from one guest to another. As it's run here, 30 levels of 3d metals were 0.19 eV from measured ones on average, or 22% of their mean depth, and mostly too high. Any that it didn't find in the gap (1) count as at its edge. The tests of the method as it's run here weren't blind: the calculation, and our rules for which values count, were refined after results on those cases had been seen, though nothing was fitted to them. With earlier builds and no larger supercell, a blind test passed our mark on 28 levels of Ti to Cu, nearly all in tetrahedral semiconductors, whose depths were 0.18 eV from measured ones on average (21% of the mean depth), though both in gaps of over 3.5 eV were 0.8 eV too high. Formation energies were checked only for 8 interstitial 3d metals in Si, and were 0.43 eV (16%) from measured ones on average, and mostly too low.", "formation_energies": "They are VASP's, all lowered by 0.07 eV, which is our DFT code's difference from it on single points at a charge of −1, each with its own elements. That is because VASP's PAW files here are lighter."}, "values": {"host_band_gap_in_HSE06_eV": 5.08, "stable_charges": [3, 2, 0, -1, -2], "further_charges_may_be_stable": true, "transition_levels": [{"charges": "+3/+2", "above_valence_band_eV": 0.51, "below_conduction_band_eV": 4.58}, {"charges": "+2/0", "above_valence_band_eV": 1.14, "below_conduction_band_eV": 3.95}, {"charges": "0/-1", "above_valence_band_eV": 2.35, "below_conduction_band_eV": 2.74}, {"charges": "-1/-2", "above_valence_band_eV": 4.54, "below_conduction_band_eV": 0.55}], "formation_energy_with_fermi_level_at_valence_band_top_eV": {"+4": -0.01, "+3": -0.61, "+2": -0.11, "+1": 1.04, "0": 2.17, "-1": 4.51, "-2": 9.05, "-3": 14.36, "-4": 20.2}, "formation_energy_with_fermi_level_in_mid_gap_eV": 1.97, "growth_for_these_energies": {"favours_the_defect": "most", "chemical_potentials_from_elements_at_0_K_eV": {"Co": 0.0, "Al": -2.23}, "in_equilibrium_with": ["the phases into which the crystal would decompose, in its place", "elemental Co", "N₂ gas at 1000 K and 1 bar", "solid AlN from the Materials Project"]}, "unpaired_electrons": {"+3": 3, "+2": 0, "0": 4, "-1": 3, "-2": 2}, "capture_of_a_carrier": {"charge_before": 0, "captures": "electron", "zero_phonon_line_eV": 2.74, "relaxation_energy_eV": 0.59, "mean_phonon_energy_meV": 92, "huang_rhys_factor": 6.4, "classical_barrier_to_nonradiative_capture_eV": 1.95, "emission_peak_if_radiative_eV": 2.14, "emission_width_at_300_K_eV": 0.56}}, "bader_charges": {"method": "Bader's partition of r²SCAN's density in our DFT code, on VASP's structures and spins, in units of e. They are usually much smaller than formal charges.", "by_the_cell's_charge": {"+3": {"guest": 1.25, "atom_that_it_replaces": 2.5, "nearest_neighbours": [{"element": "N", "count": 4, "mean_charge": -1.62, "in_the_perfect_crystal": -2.45}]}, "+2": {"guest": 1.3, "atom_that_it_replaces": 2.5, "nearest_neighbours": [{"element": "N", "count": 4, "mean_charge": -1.82, "in_the_perfect_crystal": -2.45}]}, "0": {"guest": 1.31, "atom_that_it_replaces": 2.5, "nearest_neighbours": [{"element": "N", "count": 4, "mean_charge": -2.18, "in_the_perfect_crystal": -2.45}]}, "−1": {"guest": 1.06, "atom_that_it_replaces": 2.5, "nearest_neighbours": [{"element": "N", "count": 4, "mean_charge": -2.3, "in_the_perfect_crystal": -2.45}]}, "−2": {"guest": 0.58, "atom_that_it_replaces": 2.5, "nearest_neighbours": [{"element": "N", "count": 4, "mean_charge": -2.35, "in_the_perfect_crystal": -2.45}]}}}, "second_code": {"method": "Our DFT code repeated the stable states in r²SCAN as single points on VASP's structures and spins, with its own PAW files and its own energies of the elements. It then searched each for a lower electronic state, with the spin free and the atoms held. The structures, the band edges, any change in a larger supercell and any hydrogen-like estimate are taken from the first calculation, so those aren't checked.", "levels_above_valence_band": {"(+3/+2)": {"VASP_eV": 0.51, "dft_eV": 0.53, "difference_as_percent_of_the_gap": 0.5}, "(+2/0)": {"VASP_eV": 1.14, "dft_eV": 1.15, "difference_as_percent_of_the_gap": 0.2}, "(0/−1)": {"VASP_eV": 2.35, "dft_eV": 2.36, "difference_as_percent_of_the_gap": 0.2}, "(−1/−2)": {"VASP_eV": 4.54, "dft_eV": 4.52, "difference_as_percent_of_the_gap": -0.3}}, "formation_energy_from_the_elements_in_mid_gap": {"VASP_eV": 4.27, "dft_eV": 4.2, "difference_as_percent": -1.8}, "search_by_charge": {"+3": "It found no state more than 0.05 eV lower.", "+2": "It found no state more than 0.05 eV lower.", "0": "It found no state more than 0.05 eV lower.", "−1": "It found no state more than 0.05 eV lower.", "−2": "It found no state more than 0.05 eV lower."}}}, "HSE06": {"method": {"name": "HSE06 supercell at one k-point, with the atoms relaxed from where r²SCAN left them after a search in PBEsol, and also from where the other hybrid did, and corrected for its size, with r²SCAN's changes of energy in a larger supercell of 240 atoms", "program": "Our DFT code, after the semilocal runs in VASP 6.6.1, with our own scripts for the search, the relaxations and the size correction", "known_error": "As it's run here, against 45 measured levels of 3d metals on a site (19 in Si or Ge), this method was 0.18 eV off on average, or 16% of the gap (101% at worst), where guessing mid-gap is 24% off. Any that it didn't find in the gap (7) count as at its edge. That missed our pass mark, since it often mistook the change from one guest to another. As it's run here, 30 levels of 3d metals were 0.18 eV from measured ones on average, or 21% of their mean depth. Any that it didn't find in the gap (5) count as at its edge. The tests of the method as it's run here weren't blind: the calculation, and our rules for which values count, were refined after results on those cases had been seen, though nothing was fitted to them."}, "values": {"host_band_gap_eV": 5.04, "stable_charges": [3, 2, 0, -1, -2], "transition_levels": [{"charges": "+3/+2", "above_valence_band_eV": 0.46, "below_conduction_band_eV": 4.59}, {"charges": "+2/0", "above_valence_band_eV": 1.01, "below_conduction_band_eV": 4.03}, {"charges": "0/-1", "above_valence_band_eV": 1.94, "below_conduction_band_eV": 3.1}, {"charges": "-1/-2", "above_valence_band_eV": 4.71, "below_conduction_band_eV": 0.34}], "capture_of_a_carrier": {"charge_before": 0, "captures": "electron", "zero_phonon_line_eV": 3.1, "relaxation_energy_eV": 0.66, "mean_phonon_energy_meV": 92, "huang_rhys_factor": 7.2, "classical_barrier_to_nonradiative_capture_eV": 2.25, "emission_peak_if_radiative_eV": 2.44, "emission_width_at_300_K_eV": 0.6}}, "second_code": {"method": "For a random sample, VASP repeated this study in HSE06 with its own PAW files, from the same structures of r²SCAN's, which it relaxed. It shares the host's gap, the step from the supercell's k-point to the valence-band top, the permittivity and r²SCAN's changes in a larger supercell. It tried only the spins that r²SCAN had, and made no search for a lower state.", "levels_above_valence_band": {"(+3/+2)": {"dft_eV": 0.46, "VASP_eV": 0.45, "difference_as_percent_of_the_gap": -0.3}, "(+2/0)": {"dft_eV": 1.01, "VASP_eV": 0.99, "difference_as_percent_of_the_gap": -0.4}, "(0/−1)": {"dft_eV": 1.94, "VASP_eV": 1.88, "difference_as_percent_of_the_gap": -1.3}, "(−1/−2)": {"dft_eV": 4.71, "VASP_eV": 4.71, "difference_as_percent_of_the_gap": -0.1}}}}, "DD-RSH-CAM": {"method": {"name": "DD-RSH-CAM supercell at one k-point, with the atoms relaxed from where r²SCAN left them after a search in PBEsol, and also from where the other hybrid did, and corrected for its size, with r²SCAN's changes of energy in a larger supercell of 240 atoms", "program": "Our DFT code, after the semilocal runs in VASP 6.6.1, with our own scripts for the search, the relaxations and the size correction", "known_error": "As it's run here, against 42 measured levels of 3d metals on a site (19 in Si or Ge), this method was 0.23 eV off on average, or 19% of the gap (89% at worst), where guessing mid-gap is 24% off. Any that it didn't find in the gap (7) count as at its edge. That missed our pass mark, since it often mistook the change from one guest to another. It gave no value for 3 more. As it's run here, 27 levels of 3d metals were 0.44 eV from measured ones on average, or 51% of their mean depth. We count that as a miss. Any that it didn't find in the gap (7) count as at its edge. It gave no value for 3 more, which may be the harder ones. The tests of the method as it's run here weren't blind: the calculation, and our rules for which values count, were refined after results on those cases had been seen, though nothing was fitted to them."}, "values": {"host_band_gap_eV": 5.89, "stable_charges": [3, 2, 0, -1, -2], "transition_levels": [{"charges": "+3/+2", "above_valence_band_eV": 0.76, "below_conduction_band_eV": 5.13}, {"charges": "+2/0", "above_valence_band_eV": 1.57, "below_conduction_band_eV": 4.32}, {"charges": "0/-1", "above_valence_band_eV": 2.32, "below_conduction_band_eV": 3.58}, {"charges": "-1/-2", "above_valence_band_eV": 5.78, "below_conduction_band_eV": 0.12}], "capture_of_a_carrier": {"charge_before": 0, "captures": "electron", "zero_phonon_line_eV": 3.58, "relaxation_energy_eV": 0.79, "mean_phonon_energy_meV": 92, "huang_rhys_factor": 8.6, "classical_barrier_to_nonradiative_capture_eV": 2.48, "emission_peak_if_radiative_eV": 2.79, "emission_width_at_300_K_eV": 0.65}}, "second_code": {"method": "For a random sample, VASP repeated this study in DD-RSH-CAM with its own PAW files, from the same structures of r²SCAN's, which it relaxed. It shares the host's gap, the step from the supercell's k-point to the valence-band top, the permittivity and r²SCAN's changes in a larger supercell. It tried only the spins that r²SCAN had, and made no search for a lower state.", "levels_above_valence_band": {"(+3/+2)": {"dft_eV": 0.76, "VASP_eV": 0.74, "difference_as_percent_of_the_gap": -0.4}, "(+2/0)": {"dft_eV": 1.57, "VASP_eV": 1.52, "difference_as_percent_of_the_gap": -0.9}, "(0/−1)": {"dft_eV": 2.32, "VASP_eV": 2.21, "difference_as_percent_of_the_gap": -1.7}, "(−1/−2)": {"dft_eV": 5.78, "VASP_eV": 5.77, "difference_as_percent_of_the_gap": -0.2}}}}}, "agreement": "The functionals r²SCAN, HSE06 and DD-RSH-CAM agree that this defect can turn positive (a donor level) or negative (an acceptor level), and that it is stable at a charge of +3, +2, 0, −1 and −2. A level counts here however deep it is, and needn't dope the crystal. Further charges may be stable in r²SCAN. Of the levels that can be compared, (−1/−2) differs most: r²SCAN, HSE06 and DD-RSH-CAM put it 89%, 93% and 98% of the way up their gaps, and differ by 9% of the gap. These results aren't independent: the hybrids start from r²SCAN's structures and spins, or from each other's, and try no other charge, and r²SCAN takes HSE06's band edges. At a charge of +2 their spins differ, with a net moment of 0 μB in r²SCAN, 4 μB in HSE06 and 4 μB in DD-RSH-CAM.", "formation_energy_from_the_elements_in_mid_gap": {"about": "The guest comes from its element at 0 K, and any atom that it replaces returns to its own, so no compound limits their chemical potentials. The Fermi level is in the middle of HSE06's gap, and each method has its own lowest charge there. The elements have r²SCAN's structures and magnetic orders in each method, but for weak moments and moves worth under 0.05 eV, and any change that r²SCAN found in a larger supercell is added in each. Unless it's noted otherwise, the r²SCAN and rev-vdW-DF2 values are VASP's, shifted by our DFT code's difference from it on single points in r²SCAN. The HSE06 value comes from the same code and supercells as its levels, with no dispersion forces. The rev-vdW-DF2 value comes from single points in VASP on r²SCAN's structures and spins, at each charge within 0.5 eV of the lowest in r²SCAN. HSE06's and rev-vdW-DF2's formation energies haven't been checked against measurements. HSE06's value rests on elemental Co, and a hybrid is poorly suited to a magnetic metal.", "r²SCAN": {"program": "VASP, shifted towards our DFT code", "charge": -1, "energy_eV": 4.2}, "HSE06": {"program": "our DFT code", "charge": -1, "energy_eV": 3.15, "by_charge_with_fermi_level_at_valence_band_top_eV": {"+3": 1.25, "+2": 1.71, "0": 3.73, "−1": 5.68, "−2": 10.39}}, "rev-vdW-DF2": {"program": "VASP, shifted towards our DFT code", "charge": -1, "energy_eV": 4.68}, "agreement": {"on_the_sign": "they agree", "spread_eV": 1.53, "spread_as_percent_of_the_mean_size": 38}}, "explaining_quantities": {"about": "These are for the first supercell, and the charges that came out stable, except those whose energy is only an estimate. Each functional relaxes from the last one's structure, and stops once it's predicted to gain under 8 meV more (16 in r²SCAN, after its first step), so distances may be a few hundredths of an Å off its own minimum, or still the last one's. One k-point can split bonds that should be equal, by as much as 6% for a soft centre in a narrow gap, and so a splitting of that size doesn't show a real distortion. A guest's move off its site may be false too. Orbitals are Kohn–Sham ones at the supercell's one k-point, which misses the band edges, and count from that functional's own valence-band top with no correction for the cell's charge, so they aren't transition levels. The nearest atoms needn't all be bonded.", "host_band_edges_on_r²SCAN's_structure_with_the_mean_potentials_aligned": {"r²SCAN": {"valence_band_top_eV": 0.0, "conduction_band_bottom_eV": 4.35}, "HSE06": {"valence_band_top_eV": -0.65, "conduction_band_bottom_eV": 4.43}}, "host_static_permittivity_in_r²SCAN_principal_values": [8.9, 9.5, 9.6], "r²SCAN": {"moments_and_shares": "within VASP's atomic spheres", "nearest_atoms_of_the_replaced_atom_Å": {"N": [1.85, 1.88, 1.93, 1.93]}, "by_charge": {"+3": {"nearest_atoms_Å": {"N": [1.82, 1.84, 1.86, 1.9]}, "guest_off_its_site_Å": 0.17, "largest_move_of_a_host_atom_Å": 1.14, "the_cell's_moment_μB": 3, "moment_on_the_guest_μB": 2.35, "highest_filled_orbital": {"eV": -0.14, "percent_on_the_guest": 29}, "lowest_empty_orbital": {"eV": 1.17, "percent_on_the_guest": 82}}, "+2": {"nearest_atoms_Å": {"N": [1.71, 1.81, 1.82, 1.83]}, "guest_off_its_site_Å": 0.16, "largest_move_of_a_host_atom_Å": 0.54, "the_cell's_moment_μB": 0, "highest_filled_orbital": {"eV": -0.1, "percent_on_the_guest": 43}, "lowest_empty_orbital": {"eV": 1.22, "percent_on_the_guest": 61}}, "0": {"nearest_atoms_Å": {"N": [1.92, 1.95, 1.98, 1.98]}, "guest_off_its_site_Å": 0.03, "largest_move_of_a_host_atom_Å": 0.08, "the_cell's_moment_μB": 4, "moment_on_the_guest_μB": 2.81, "highest_filled_orbital": {"eV": 0.51, "percent_on_the_guest": 78}, "lowest_empty_orbital": {"eV": 1.46, "percent_on_the_guest": 85}}, "-1": {"nearest_atoms_Å": {"N": [1.98, 2.01, 2.05, 2.05]}, "guest_off_its_site_Å": 0.05, "largest_move_of_a_host_atom_Å": 0.15, "the_cell's_moment_μB": 3, "moment_on_the_guest_μB": 2.47, "highest_filled_orbital": {"eV": 1.75, "percent_on_the_guest": 88}, "lowest_empty_orbital": {"eV": 3.83, "percent_on_the_guest": 85}}, "-2": {"nearest_atoms_Å": {"N": [2.0, 2.07, 2.14, 2.16]}, "guest_off_its_site_Å": 0.32, "largest_move_of_a_host_atom_Å": 0.25, "the_cell's_moment_μB": 2, "moment_on_the_guest_μB": 1.99, "highest_filled_orbital": {"eV": 2.81, "percent_on_the_guest": 78}, "lowest_empty_orbital": {"eV": 4.61, "percent_on_the_guest": 90}}}}, "HSE06": {"moments_and_shares": "Hirshfeld's and Voronoi's, in our DFT code", "nearest_atoms_of_the_replaced_atom_Å": {"N": [1.85, 1.88, 1.93, 1.93]}, "by_charge": {"+3": {"nearest_atoms_Å": {"N": [1.8, 1.83, 1.87, 1.9]}, "guest_off_its_site_Å": 0.17, "largest_move_of_a_host_atom_Å": 1.16, "the_cell's_moment_μB": 3, "moment_on_the_guest_μB": 2.58, "highest_filled_orbital": {"eV": -0.3, "percent_on_the_guest": 2}, "lowest_empty_orbital": {"eV": 2.07, "percent_on_the_guest": 16}}, "+2": {"nearest_atoms_Å": {"N": [1.83, 1.85, 1.89, 1.92]}, "guest_off_its_site_Å": 0.21, "largest_move_of_a_host_atom_Å": 1.09, "the_cell's_moment_μB": 4, "moment_on_the_guest_μB": 2.87, "highest_filled_orbital": {"eV": 0.7, "percent_on_the_guest": 16}, "lowest_empty_orbital": {"eV": 3.41, "percent_on_the_guest": 65}}, "0": {"nearest_atoms_Å": {"N": [1.9, 1.94, 1.97, 1.97]}, "guest_off_its_site_Å": 0.03, "largest_move_of_a_host_atom_Å": 0.07, "the_cell's_moment_μB": 4, "moment_on_the_guest_μB": 2.97, "highest_filled_orbital": {"eV": 0.1, "percent_on_the_guest": 12}, "lowest_empty_orbital": {"eV": 3.09, "percent_on_the_guest": 79}}, "-1": {"nearest_atoms_Å": {"N": [1.97, 2.01, 2.05, 2.06]}, "guest_off_its_site_Å": 0.04, "largest_move_of_a_host_atom_Å": 0.15, "the_cell's_moment_μB": 3, "moment_on_the_guest_μB": 2.57, "highest_filled_orbital": {"eV": 0.81, "percent_on_the_guest": 24}, "lowest_empty_orbital": {"eV": 5.24, "percent_on_the_guest": 50}}, "-2": {"nearest_atoms_Å": {"N": [2.02, 2.05, 2.13, 2.17]}, "guest_off_its_site_Å": 0.29, "largest_move_of_a_host_atom_Å": 0.24, "the_cell's_moment_μB": 2, "moment_on_the_guest_μB": 2.05, "highest_filled_orbital": {"eV": 3.01, "percent_on_the_guest": 53}, "lowest_empty_orbital": {"eV": 5.73, "percent_on_the_guest": 3}}}}, "DD-RSH-CAM": {"moments_and_shares": "Hirshfeld's and Voronoi's, in our DFT code", "nearest_atoms_of_the_replaced_atom_Å": {"N": [1.85, 1.88, 1.93, 1.93]}, "by_charge": {"+3": {"nearest_atoms_Å": {"N": [1.81, 1.84, 1.91, 1.94]}, "guest_off_its_site_Å": 0.17, "largest_move_of_a_host_atom_Å": 1.17, "the_cell's_moment_μB": 3, "moment_on_the_guest_μB": 3.04, "highest_filled_orbital": {"eV": -0.34, "percent_on_the_guest": 0}, "lowest_empty_orbital": {"eV": 3.02, "percent_on_the_guest": 11}}, "+2": {"nearest_atoms_Å": {"N": [1.84, 1.87, 1.89, 1.91]}, "guest_off_its_site_Å": 0.18, "largest_move_of_a_host_atom_Å": 1.11, "the_cell's_moment_μB": 4, "moment_on_the_guest_μB": 3.18, "highest_filled_orbital": {"eV": 0.42, "percent_on_the_guest": 9}, "lowest_empty_orbital": {"eV": 5.11, "percent_on_the_guest": 63}}, "0": {"nearest_atoms_Å": {"N": [1.9, 1.94, 1.97, 1.98]}, "guest_off_its_site_Å": 0.03, "largest_move_of_a_host_atom_Å": 0.07, "the_cell's_moment_μB": 4, "moment_on_the_guest_μB": 3.27, "highest_filled_orbital": {"eV": -0.08, "percent_on_the_guest": 2}, "lowest_empty_orbital": {"eV": 4.68, "percent_on_the_guest": 60}}, "-1": {"nearest_atoms_Å": {"N": [1.99, 2.04, 2.07, 2.08]}, "guest_off_its_site_Å": 0.03, "largest_move_of_a_host_atom_Å": 0.17, "the_cell's_moment_μB": 3, "moment_on_the_guest_μB": 2.74, "highest_filled_orbital": {"eV": 0.49, "percent_on_the_guest": 12}, "lowest_empty_orbital": {"eV": 6.55, "percent_on_the_guest": 6}}, "-2": {"nearest_atoms_Å": {"N": [2.06, 2.07, 2.08, 2.12]}, "guest_off_its_site_Å": 0.22, "largest_move_of_a_host_atom_Å": 0.25, "the_cell's_moment_μB": 2, "moment_on_the_guest_μB": 2.52, "highest_filled_orbital": {"eV": 3.79, "percent_on_the_guest": 25}, "lowest_empty_orbital": {"eV": 6.58, "percent_on_the_guest": 4}}}}}, "structure": {"host": {"relaxed_in": "r²SCAN", "relaxed_by": "our DFT code", "cell": {"a": 9.766, "b": 6.092, "c": 7.183, "beta": 132.7}, "sites": [["Al", "2a", 0, 0, 0], ["Al", "2a", 0.0951, 0, 0.6771], ["Al", "2a", 0.5158, 0, 0.004], ["Al", "4b", 0.2637, 0.2519, 0.5113], ["Al", "4b", 0.3422, 0.2447, 0.1726], ["B", "2a", 0.5887, 0, 0.6741], ["N", "2a", 0.3234, 0, 0.0039], ["N", "2a", 0.4203, 0, 0.671], ["N", "2a", 0.7938, 0, 0.9766], ["N", "2a", 0.9055, 0, 0.6749], ["N", "4b", 0.0727, 0.2707, 0.5221], ["N", "4b", 0.1504, 0.2458, 0.1743]], "starting_structure": "an ordered model of a disordered alloy, made by putting other elements into a structure from the Materials Project or the Crystallography Open Database and relaxing it with the learned potential PET-OMat"}, "defect_in_r²SCAN": {"supercell_vectors_Å": [[9.766, 0.0, 0.005], [4.883, -9.137, 0.003], [-0.018, 0.0, -10.558]], "the_16_nearest_atoms_from_the_guest_by_charge_Å": {"+3": [["N", 0.79, -1.38, -0.87], ["N", -1.84, 0.12, 0.04], ["N", 0.93, 1.6, 0.09], ["N", 1.0, 0.95, 1.3], ["Al", 0.1, -2.88, 0.06], ["Al", -2.41, -1.42, -0.91], ["Al", 0.09, -1.36, -2.61], ["Al", -2.23, 1.72, -0.89], ["Al", -2.29, 0.17, 1.87], ["Al", 2.71, -1.36, -0.85], ["Al", 2.69, 1.66, -0.77], ["N", 3.29, 0.14, 0.02], ["Al", 0.11, 1.93, 2.7], ["Al", 2.81, 0.26, 1.76], ["N", -1.77, -2.86, 0.06], ["Al", 0.09, 3.37, 0.23]], "+2": [["N", 0.61, 0.19, 1.59], ["N", 0.57, -1.54, -0.76], ["N", 0.44, 1.44, -1.02], ["N", -1.83, -0.1, 0.08], ["Al", 2.4, 1.43, -0.84], ["Al", -2.38, 1.48, -0.85], ["Al", -0.06, -1.59, -2.56], ["B", -0.12, 1.42, -2.67], ["Al", -0.05, 3.04, 0.1], ["N", 3.04, -0.06, 0.04], ["Al", -2.4, -0.11, 1.9], ["Al", 2.51, -0.04, 1.79], ["Al", 2.52, -1.59, -0.82], ["Al", -0.08, -3.1, 0.13], ["Al", -0.06, 1.57, 2.71], ["Al", -2.53, -1.64, -0.85]], "0": [["N", 0.66, -1.54, -0.93], ["N", -1.95, -0.01, 0.0], ["N", 0.54, -0.16, 1.9], ["N", 0.47, 1.57, -1.11], ["Al", 2.37, 1.53, -0.93], ["Al", -2.38, 1.54, -0.92], ["N", 2.99, 0.04, 0.0], ["Al", -0.01, -3.0, -0.01], ["Al", -2.44, 0.02, 1.78], ["Al", 2.46, -0.01, 1.78], ["Al", -0.01, -1.51, -2.64], ["B", -0.05, -1.52, 2.64], ["Al", -0.01, 1.53, 2.65], ["B", -0.06, 1.54, -2.66], ["Al", -2.51, -1.52, -0.93], ["Al", 2.53, -1.52, -0.91]], "-1": [["N", 0.69, -1.59, -0.96], ["N", -2.01, -0.03, -0.02], ["N", 0.57, -0.17, 1.96], ["N", 0.5, 1.62, -1.16], ["Al", -2.36, 1.51, -0.93], ["Al", 2.37, 1.51, -0.95], ["Al", -2.42, 0.0, 1.75], ["Al", 0.01, -3.0, -0.03], ["N", 3.01, 0.02, -0.01], ["Al", 2.45, -0.03, 1.76], ["Al", 0.02, 1.49, 2.64], ["B", -0.02, -1.5, 2.64], ["Al", 0.01, -1.52, -2.64], ["B", -0.03, 1.54, -2.65], ["Al", 0.01, 3.07, -0.06], ["Al", -2.5, -1.53, -0.94]], "-2": [["N", 0.47, -0.43, 1.89], ["N", 0.38, 1.47, -1.4], ["N", 0.54, -1.75, -1.09], ["N", -2.14, -0.23, -0.17], ["Al", -0.12, 1.29, 2.4], ["Al", 2.21, 1.3, -1.09], ["Al", -0.13, 2.8, -0.17], ["Al", 2.32, -0.23, 1.62], ["N", 2.9, -0.18, -0.16], ["Al", -2.52, -0.19, 1.59], ["Al", -2.47, 1.3, -1.07], ["B", -0.14, -1.72, 2.52], ["Al", 2.37, -1.72, -1.06], ["B", -0.17, 1.36, -2.84], ["Al", -0.12, -3.17, -0.18], ["Al", -0.12, -1.69, -2.76]]}}}, "notes": {"on all the methods": ["Charges from +4 to −4 were calculated, in a supercell of 96 atoms whose images lie 9.8 Å apart. There, at one mean-value k-point, away from Γ, VASP relaxed 260 defect structures with PBEsol, and then, with r²SCAN, the best at each charge that the defect held. A relaxation stops, often at its first step in the second functional, once it is predicted to gain under 4 meV more in the first or 8 meV in the second (16 after its first step), and that gain is counted. One that runs out of steps may have up to 50 meV left. The size correction (after Kumagai and Oba) uses a static permittivity of 8.9 to 9.6 by axis. Of the structures in PBEsol, 52 began from random distortions on the reported site, at charges of +3, +2, +1, 0, −1, −2 and −3. Where PBEsol left other forms near the best there, the lowest few were relaxed in r²SCAN too. Last, eleven in PBEsol began from the best structure of a nearby charge. That stage found no clearly lower state that is counted. Since the first supercell's size can decide between close structures, one more of them, at a charge of +2, was relaxed in r²SCAN in a larger one too. No clearly lower state came of that. Each of three sites of Al had its own search through the charges. The numbers here are for the site Al5, on which the defect costs least in r²SCAN, to within 0.1 eV, in mid-gap. Of the five sites that Al has, only three were calculated.", "The levels on the other sites are only for information, and are from r²SCAN's energies in the first supercell, counted from HSE06's valence-band top. On Al4 it costs 0.25 eV more in mid-gap, and has (+2/+1) at 0.99 eV; (+1/0) at 1.41 eV; (0/−1) at 2.44 eV; (−1/−2) at 4.63 eV. On Al3 it costs 0.47 eV more in mid-gap, and has (+2/+1) at 0.75 eV; (+1/0) at 1.12 eV; (0/−1) at 2.54 eV.", "An electron that might trap itself beside it wasn't sought.", "Only the nearest neighbours are listed, so longer bonds may be left out.", "An element's sites are numbered in the order in which the structure lists them.", "Every value leaves out spin–orbit coupling, which in r²SCAN hardly changes the host's gap.", "The host was relaxed with its symmetry kept. On a coarser k-mesh that both codes took, VASP's gap with the supercell's PAW files differs from our DFT code's in HSE06 by −0.005 eV (−0.1%), and in DD-RSH-CAM by −0.019 eV (−0.3%).", "DD-RSH-CAM's share of exact exchange comes from the electronic permittivity in r²SCAN, and wasn't made self-consistent. Fitted to the screening in the random-phase approximation on r²SCAN's bands, its inverse range is 1.45 Å⁻¹.", "The search can still miss a lower structure. In 91 settled defects of a random sample, twelve further random starting structures at each charge that they held lowered the least energy at some Fermi level by over 0.1 eV in 11, in r²SCAN's first supercell. The median of those falls was 0.4 eV (17% of the gap), and the largest 1.9 eV. Counting unstable charges too, 27 of 424 states fell by over 0.1 eV. This record's values include no such further random structures.", "To scale any error here, 0.1 eV is 2% of this crystal's gap in HSE06. The tests and other runs of ours that the methods' notes cite mostly used earlier builds of the programs."], "on r²SCAN": ["Aligned by the mean electrostatic potential, HSE06's valence-band top lies 0.65 eV below r²SCAN's, and its conduction-band bottom 0.08 eV above r²SCAN's, whose gap is 4.35 eV with the supercell's settings. Unless it is said below, a deep level stays put while those edges move, so its depth changes by that edge's shift.", "With r²SCAN, VASP also relaxed the states that are stable or nearly so in a larger supercell, of 240 atoms whose images lie 14.4 Å apart, and corrected them likewise. That changed their energies by −0.01 eV at +3, −0.02 eV at +2, −0.02 eV at +1, −0.01 eV at 0, −0.01 eV at −1, −0.04 eV at −2 and −0.05 eV at −3. The results include those changes, while the structures and the relaxation that follows a capture are the first cell's. Any other charge takes the change of the nearest one that was repeated. Counting from the valence-band top, the first cell alone gave (+3/+2) at 0.51 eV; (+2/0) at 1.13 eV; (0/−1) at 2.35 eV; (−1/−2) at 4.57 eV.", "The level (+2/0) takes more than one electron at once, but there the charge +1 lies 0.01 eV higher, so near that a negative U isn't shown.", "At a charge of 0, with four unpaired electrons and 78% of the atoms' spin on one Co, it has 4 N at 1.92 to 1.98 Å, where Al had 4 N at 1.85 to 1.93 Å. At a charge of −1, with three unpaired electrons and 90% of the atoms' spin on one Co, it has 4 N at 1.98 to 2.05 Å, where Al had 4 N at 1.85 to 1.93 Å. At a charge of +2, it has 4 N at 1.71 to 1.83 Å, where Al had 4 N at 1.85 to 1.93 Å. At a charge of −2, with two unpaired electrons and 93% of the atoms' spin on one Co, it has 4 N at 2.00 to 2.16 Å, where Al had 4 N at 1.85 to 1.93 Å, and lies 0.3 Å off the site. At a charge of +3, with three unpaired electrons and 79% of the atoms' spin on one Co, it has 4 N at 1.82 to 1.90 Å, where Al had 4 N at 1.85 to 1.93 Å, and 2 N atoms have moved 1.1 Å off their sites, and two N have formed a bond of 1.38 Å.", "These energies put the crystal 135 meV per atom above its competing phases of other formulas, so it is taken as level with them, which narrows the chemical potentials' range or fixes them.", "At a charge of 0 the defect can capture an electron from the conduction-band bottom, which frees 2.74 eV. The atoms then move, by 0.7 amu^½ Å in mass-weighted distance, and give 0.59 eV to phonons, so the emission peaks at 2.14 eV. Of that relaxation, 0.24 eV is the correction for the cell's size, mostly for the ions' polarisation beyond it. The motion and its forces are only those within the cell. By the forces that set off that motion, the phonons' mean energy is 92 meV, and so the Huang–Rhys factor is 6.4. That makes the band 0.55 eV wide at half its height in the cold, and 0.56 eV at 300 K. The two states' parabolas cross 1.9 eV up, which is the classical barrier to capture without light. Any error in HSE06's gap passes into these energies. Stiff modes rule the phonons' mean energy, so the Huang–Rhys factor is a lower bound. This isn't the light of a transition within Co's own d or f shells, which wasn't calculated. The electron is taken from its band's edge, though by this method it first traps itself in this crystal, by perhaps 0.32 eV, which would lower the zero-phonon line by as much. In our tests of an earlier version of this method in GaN, emission peaks were 0.15 to 0.9 eV too low, or 4 to 26% of its gap.", "Where Co has a partly filled d or f shell, its levels are less sure, since r²SCAN misplaces such a shell.", "N₂ is taken as no richer than at 1000 K and 1 bar, and all else is at 0 K. With the Fermi level less than 0.20 eV above the valence-band top, or less than 0.57 eV below the conduction-band bottom, its energy is below zero, so it would form until it had pushed the Fermi level back. No growth is in equilibrium with so unstable a crystal. ", "At a charge of +4, where it isn't stable, the last carriers may be the band's own, which only so small a cell holds near the defect. The size correction reaches 3.3 eV in the first supercell, so the energy at a charge of +4, +3, −3 and −4 is less sure. The level (+3/+2) lies inside r²SCAN's own valence band, and would leave the gap if it moved with that edge to HSE06's. HSE06 often makes so wide a gap too narrow, by a few tenths of an eV or, in the widest, by over 2 eV, so levels may lie further from one edge or both than is given, and one just inside the true gap may be missed. The edges' error also passes into the formation energies of charged states, and of those with a shallow or localised carrier.", "The chemical potentials rest on energies at 0 K in r²SCAN, by our DFT code, of the elements, the host and any competing phases, each relaxed within its symmetry and searched for lower magnetic states in small cells. Those phases were picked from lists of known and predicted crystals by earlier calculations and learned potentials' estimates, so one may have been missed. Unmeasured cells that seem to be only the host with a little of the guest weren't counted."], "on HSE06": ["Our DFT code then relaxed the perfect cell and 17 of the defect's structures in HSE06, on the same lattice. The perfect cell's atoms moved by up to 0.01 Å, which gained 0.01 eV, and the defect's structures were given the same moves beforehand. The valence-band top and the gap of 5.04 eV are HSE06's by our DFT code for the crystal's own cell, whose atoms were relaxed likewise, but on a k-mesh and with its symmetry kept. That narrowed the gap by 0.04 eV.", "At each structure's end our DFT code searched for a lower electronic state, with the net spin free. The atoms were held in that search, so it can miss a state that is lower only once they have moved. For the states that count it found none more than 0.03 eV lower.", "At a charge of +4 the defect was also relaxed from the structure and spin that it has in DD-RSH-CAM, which gave the state that counts, whose gain on relaxing is from there. At a charge of +2 the defect was also relaxed from the structure and spin that it has in DD-RSH-CAM, which gave the state that counts, whose gain on relaxing is from there. At a charge of −3 the defect was also relaxed from the structure and spin that it has in DD-RSH-CAM, which gave no clearly lower state that it holds tightly.", "With r²SCAN, VASP also relaxed the states that are stable or nearly so in a larger supercell, of 240 atoms whose images lie 14.4 Å apart, and corrected them likewise. That changed their energies by −0.01 eV at +3, −0.02 eV at +2, −0.02 eV at +1, −0.01 eV at 0, −0.01 eV at −1, −0.04 eV at −2 and −0.05 eV at −3. HSE06 wasn't run in that cell, and its energies at those charges are given the same changes. Any other charge takes the change of the nearest one that was repeated.", "As the Fermi level rises through the gap, the defect's charge goes from +3 to +2, then 0, then −1, then −2. (+3/+2) lies 0.46 eV above the valence-band top and 4.59 eV below the conduction-band bottom. (+2/0) lies 1.01 eV above the valence-band top and 4.03 eV below the conduction-band bottom. It takes more than one electron at once (negative U), and there the charge +1 lies 0.63 eV higher. (0/−1) lies 1.94 eV above the valence-band top and 3.10 eV below the conduction-band bottom. (−1/−2) lies 4.71 eV above the valence-band top and 0.34 eV below the conduction-band bottom.", "Counting from the valence-band top, the study from r²SCAN's energies, in HSE06's gap of 5.08 eV on r²SCAN's structure, has (+3/+2) at 0.51 eV; (+2/0) at 1.14 eV; (0/−1) at 2.35 eV; (−1/−2) at 4.54 eV.", "At a charge of 0, with four unpaired electrons and 74% of the atoms' spin on one Co, it has 4 N at 1.90 to 1.97 Å, where Al had 4 N at 1.85 to 1.93 Å. At a charge of −1, with three unpaired electrons and 86% of the atoms' spin on one Co, it has 4 N at 1.97 to 2.06 Å, where Al had 4 N at 1.85 to 1.93 Å. At a charge of +2, with four unpaired electrons and 72% of the atoms' spin on one Co, it has 4 N at 1.83 to 1.92 Å, where Al had 4 N at 1.85 to 1.93 Å, and 2 N atoms have moved 1.0 to 1.1 Å off their sites, and two N have formed a bond of 1.51 Å. At a charge of −2, with two unpaired electrons and 88% of the atoms' spin on one Co, it has 4 N at 2.02 to 2.17 Å, where Al had 4 N at 1.85 to 1.93 Å, and lies 0.3 Å off the site. At a charge of +3, with three unpaired electrons and 74% of the atoms' spin on one Co, it has 4 N at 1.80 to 1.90 Å, where Al had 4 N at 1.85 to 1.93 Å, and 2 N atoms have moved 1.2 Å off their sites, and two N have formed a bond of 1.37 Å.", "The defect's own relaxation in HSE06 gained 0.04 eV at +4, 0.03 eV at +3, 0.03 eV at +2, 0.01 eV at +1, 0.01 eV at 0, 0.01 eV at −1, 0.02 eV at −2, 0.02 eV at −3 and 0.03 eV at −4.", "At a charge of 0 the defect can capture an electron from the conduction-band bottom, which frees 3.10 eV. The atoms then move, by 0.8 amu^½ Å in mass-weighted distance, and give 0.66 eV to phonons, so the emission peaks at 2.44 eV. Of that relaxation, 0.24 eV is the correction for the cell's size, mostly for the ions' polarisation beyond it. The motion and its forces are only those within the cell. By the forces that set off that motion, the phonons' mean energy is 92 meV, and so the Huang–Rhys factor is 7.2. That makes the band 0.58 eV wide at half its height in the cold, and 0.60 eV at 300 K. The two states' parabolas cross 2.2 eV up, which is the classical barrier to capture without light. Any error in HSE06's gap passes into these energies. Stiff modes rule the phonons' mean energy, so the Huang–Rhys factor is a lower bound. This isn't the light of a transition within Co's own d or f shells, which wasn't calculated. This hybrid's light, as it's calculated here, wasn't checked against measurement.", "Where Co has a partly filled d or f shell, its levels are less sure, since its starting structures and spins come from semilocal functionals, and a hybrid too can misplace such a shell.", "HSE06 often makes so wide a gap too narrow, by a few tenths of an eV or, in the widest, by over 2 eV, so levels may lie further from one edge or both than is given, and one just inside the true gap may be missed."], "on DD-RSH-CAM": ["Our DFT code then relaxed the perfect cell and 17 of the defect's structures in DD-RSH-CAM, on the same lattice. The perfect cell's atoms hardly moved. The valence-band top and the gap of 5.89 eV are DD-RSH-CAM's by our DFT code for the crystal's own cell, whose atoms were relaxed likewise, but on a k-mesh and with its symmetry kept. That hardly changed the gap. DD-RSH-CAM's share of exact exchange falls from 100% at short range to 23% at long range, which is the inverse of the crystal's electronic permittivity, and is half way between at 0.3 Å.", "At each structure's end our DFT code searched for a lower electronic state, with the net spin free. The atoms were held in that search, so it can miss a state that is lower only once they have moved. At a charge of +1 the state that counts is that search's, with three unpaired electrons, and lies 0.33 eV below the state with one unpaired electron from which the search began, which is part of its gain on relaxing. At a charge of −3 the state that counts is that search's, with three unpaired electrons, and lies 0.70 eV below the state with one unpaired electron from which the search began, which is part of its gain on relaxing. At a charge of −4 the state that counts is that search's, with two unpaired electrons, and lies 1.23 eV below the state with no net spin from which the search began, which is part of its gain on relaxing.", "At a charge of +1 the defect was also relaxed from the structure and spin that it has in HSE06, which gave no clearly lower state that it holds tightly. At a charge of −3 the defect was also relaxed from the structure and spin that it has in HSE06, which gave no clearly lower state that it holds tightly.", "With r²SCAN, VASP also relaxed the states that are stable or nearly so in a larger supercell, of 240 atoms whose images lie 14.4 Å apart, and corrected them likewise. That changed their energies by −0.01 eV at +3, −0.02 eV at +2, −0.02 eV at +1, −0.01 eV at 0, −0.01 eV at −1, −0.04 eV at −2 and −0.05 eV at −3. DD-RSH-CAM wasn't run in that cell, and its energies at those charges are given the same changes. Any other charge takes the change of the nearest one that was repeated.", "As the Fermi level rises through the gap, the defect's charge goes from +3 to +2, then 0, then −1, then −2. (+3/+2) lies 0.76 eV above the valence-band top and 5.13 eV below the conduction-band bottom. (+2/0) lies 1.57 eV above the valence-band top and 4.32 eV below the conduction-band bottom. It takes more than one electron at once (negative U), and there the charge +1 lies 1.12 eV higher. (0/−1) lies 2.32 eV above the valence-band top and 3.58 eV below the conduction-band bottom. (−1/−2) lies 5.78 eV above the valence-band top and 0.12 eV below the conduction-band bottom.", "Counting from the valence-band top, the study from r²SCAN's energies, in HSE06's gap of 5.1 eV, has (+3/+2) at 0.51 eV; (+2/0) at 1.14 eV; (0/−1) at 2.35 eV; (−1/−2) at 4.54 eV. That puts (+3/+2) 4.58 eV, (+2/0) 3.95 eV, (0/−1) 2.74 eV and (−1/−2) 0.55 eV below HSE06's conduction-band bottom.", "At a charge of 0, with four unpaired electrons and 82% of the atoms' spin on one Co, it has 4 N at 1.90 to 1.98 Å, where Al had 4 N at 1.85 to 1.93 Å. At a charge of −1, with three unpaired electrons and 92% of the atoms' spin on one Co, it has 4 N at 1.99 to 2.08 Å, where Al had 4 N at 1.85 to 1.93 Å. At a charge of +2, with four unpaired electrons and 80% of the atoms' spin on one Co, it has 4 N at 1.84 to 1.91 Å, where Al had 4 N at 1.85 to 1.93 Å, and 2 N atoms have moved 1.0 to 1.1 Å off their sites, and two N have formed a bond of 1.52 Å. At a charge of −2, with two unpaired electrons and 79% of the atoms' spin on one Co, it has 4 N at 2.06 to 2.12 Å, where Al had 4 N at 1.85 to 1.93 Å. At a charge of +3, with three unpaired electrons and 74% of the atoms' spin on one Co, it has 4 N at 1.81 to 1.94 Å, where Al had 4 N at 1.85 to 1.93 Å, and 2 N atoms have moved 1.2 Å off their sites, and two N have formed a bond of 1.37 Å.", "The defect's own relaxation in DD-RSH-CAM gained 0.70 eV at +4, 0.07 eV at +3, 1.97 eV at +2, 0.63 eV at +1, 0.01 eV at 0, 0.03 eV at −1, 0.14 eV at −2, 0.81 eV at −3 and 1.37 eV at −4.", "At a charge of 0 the defect can capture an electron from the conduction-band bottom, which frees 3.58 eV. The atoms then move, by 0.9 amu^½ Å in mass-weighted distance, and give 0.79 eV to phonons, so the emission peaks at 2.79 eV. Of that relaxation, 0.25 eV is the correction for the cell's size, mostly for the ions' polarisation beyond it. The motion and its forces are only those within the cell. By the forces that set off that motion, the phonons' mean energy is 92 meV, and so the Huang–Rhys factor is 8.6. That makes the band 0.63 eV wide at half its height in the cold, and 0.65 eV at 300 K. The two states' parabolas cross 2.5 eV up, which is the classical barrier to capture without light. Any error in DD-RSH-CAM's gap passes into these energies. Stiff modes rule the phonons' mean energy, so the Huang–Rhys factor is a lower bound. This isn't the light of a transition within Co's own d or f shells, which wasn't calculated. This hybrid's light, as it's calculated here, wasn't checked against measurement.", "Where Co has a partly filled d or f shell, its levels are less sure, since its starting structures and spins come from semilocal functionals, and a hybrid too can misplace such a shell. That near the conduction-band bottom, and at so high a charge, (−1/−2) may not lie in the gap at all, given the error of the correction for the cell's size."]}, "run_times": ["HSE06 single point, with a search for lower states, in our DFT code, 2 runs (96 atoms): 156 to 412 s each on 8 vCPUs (AMD EPYC).", "HSE06 relaxation, with a search for lower states, in our DFT code, 18 runs (96 atoms): 151 to 5,514 s each on 8 vCPUs (AMD EPYC, Intel Xeon).", "HSE06 band edges of the host in our DFT code (16 atoms): 18 s on 16 vCPUs (AMD EPYC).", "HSE06 relaxation of the host's own cell in our DFT code (16 atoms): 50 s on 8 vCPUs (AMD EPYC).", "HSE06 band edges of the host in our DFT code (16 atoms): 128 s on 8 vCPUs (Intel Xeon).", "DD-RSH-CAM single point, with a search for lower states, in our DFT code, 2 runs (96 atoms): 243 to 1,769 s each on 8 vCPUs (AMD EPYC, Intel Xeon).", "DD-RSH-CAM relaxation, with a search for lower states, in our DFT code, 19 runs (96 atoms): 151 to 16,288 s each on 8 vCPUs (AMD EPYC, Intel Xeon).", "DD-RSH-CAM band edges of the host in our DFT code (16 atoms): 27 s on 16 vCPUs (AMD EPYC).", "DD-RSH-CAM relaxation of the host's own cell in our DFT code (16 atoms): 93 s on 8 vCPUs (AMD EPYC).", "DD-RSH-CAM band edges of the host in our DFT code (16 atoms): 83 s on 8 vCPUs (AMD EPYC).", "HSE06 single point of a reference in our DFT code, 2 runs (1 to 2 atoms): 12 to 349 s each on 8 vCPUs (AMD EPYC).", "r²SCAN single point, with a search for lower states, in our DFT code, 6 runs (96 atoms): 30 to 272 s each on 8 vCPUs (AMD EPYC, Intel Xeon).", "r²SCAN single point of a reference in our DFT code, 2 runs (1 to 2 atoms): 3 to 28 s each on 8 vCPUs (AMD EPYC)."]}